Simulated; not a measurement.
{"formula": "CsAgNpS3", "space_group": "Cmcm", "property": "electric field gradients and quadrupole couplings", "method": {"name": "r²SCAN+rVV10", "program": "dft", "known_error": "In our tests on 74 crystals, none a known magnet or with a U, 83 quadrupole couplings lay typically 10% from the measured ones, but small ones can be far off, and in four salts with nearly degenerate d orbitals Fe's Mössbauer splittings were mostly 1.6 to 3 times too large."}, "notes": ["The gradients are for atoms at rest. Vzz is the tensor's principal value of largest size. A coupling is the size of eQVzz/h, for the isotope's tabulated quadrupole moment Q (Stone, IAEA, INDC(NDS)-0833, 2021). A site's number counts its element's sites in the structure's order.", "Spin–orbit coupling is left out, which can move the gradients at and beside Np. In our tests it moved some heavy elements' by next to nothing, and Bi's in Bi₂Se₃ by over half.", "The gradients are those of the magnetic state, whose order, uneven filling of the orbitals or slight distortion can give a site a gradient or an asymmetry that the structure's symmetry forbids. Where it makes a site's atoms differ, the largest is given. An NQR line leaves out the hyperfine field of that order, which would split it.", "The remaining notes are on the crystal's structure and ground state.", "A partly filled 5f shell has several states in r²SCAN, and a calculation can end in one that is up to 0.1 eV per atom above the lowest, with another gap and another ranking of the magnetic orders.", "The ground state's moments on neptunium are the spins alone, without the orbital moments that spin–orbit coupling brings. The real moments on neptunium, and their order, may be quite different, or they may vanish.", "r²SCAN puts the filled 5f levels of neptunium too high and the empty ones too low, so the real gap may be much wider than r²SCAN's.", "r²SCAN+rVV10 can choose the wrong magnetic order, or give one to a crystal that really has none."], "caution": "The crystal's structure or ground state is in some doubt; see the notes after the results.", "structure": {"cell": {"a": 4.102, "b": 15.105, "c": 10.474}, "sites": [["Cs", "4c", 0, 0.2589, 0.25], ["Ag", "4c", 0, 0.5447, 0.25], ["Np", "4a", 0, 0, 0], ["S", "4c", 0, 0.9456, 0.25], ["S", "8f", 0, 0.383, 0.5382]], "relaxed_in": "r²SCAN+rVV10", "starting_structure": "a measured one from the Crystallography Open Database"}, "values": {"sites": {"Cs": {"Vzz_1e21_V_per_m2": 7.36, "asymmetry": 0.11, "isotope": "133Cs", "quadrupole_coupling_size_MHz": 0.61, "highest_NQR_line_MHz": 0.131}, "Ag": {"Vzz_1e21_V_per_m2": -3.92, "asymmetry": 0.53}, "Np": {"Vzz_1e21_V_per_m2": null}, "S1": {"Vzz_1e21_V_per_m2": 2.98, "asymmetry": 0.73, "Vzz_axis": "along a", "isotope": "33S", "quadrupole_coupling_size_MHz": 5.0, "highest_NQR_line_MHz": 2.71}, "S2": {"Vzz_1e21_V_per_m2": 4.84, "asymmetry": 0.25, "Vzz_axis": "towards a neighbouring Ag", "isotope": "33S", "quadrupole_coupling_size_MHz": 8.13, "highest_NQR_line_MHz": 4.11}}}, "ground_state": {"method": "r²SCAN+rVV10", "program": "dft", "energy_above_hull_meV_per_atom": 0, "magnetic_order": "ferromagnetic", "kind_of_order_is_decided_in_this_method": false}, "notes_on_the_results": {"notes": ["In 10²¹ V/m², Vzz comes out as −16.0 (asymmetry 0.66) at Np. That isn't given as a value, since the f shell may be partly filled, and this calculation can't be relied on for which of its orbitals are filled.", "By Löwdin's projections, S1's p orbital along the axis of Vzz holds 1.56 electrons, and the two across it 1.55 each on average; S2's p orbital along the axis of Vzz holds 1.52 electrons, and the two across it 1.55 each on average. These counts move charge from anions to cations, so they compare only between sites with like neighbours, and to about 0.03 electron. In our tests an imbalance of under 0.2 electron followed the gradient poorly.", "The remaining notes are on the crystal's structure and ground state.", "The magnetic order is undecided, since the lowest states are too close to rank with confidence."]}, "run_times": {"this_property": ["r²SCAN+rVV10 single point with electric field gradients (12 atoms, 120 k-points, spin-polarised): 2.8 min on 16 vCPUs (AMD EPYC).", "r²SCAN+rVV10 single point (12 atoms, 120 k-points, spin-polarised): 3.1 min on 16 vCPUs (AMD EPYC).", "Together these used 94 vCPU-minutes."]}}